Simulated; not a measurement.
{"formula": "HfTiCu", "space_group": "P4/mmm", "property": "relaxed structure and formation energy", "method": {"name": "r²SCAN", "program": "dft", "known_error": "On alloys and other crystals with few anions or none in our tests, it missed measured formation enthalpies by 0.05 eV per atom and volumes by 1.5% on average. Its competing phases and elements may have used any of our builds. Put on one zero, their energies agreed within 0.13 meV per atom in nine of ten, but about one magnetic run in fifty ended in another state."}, "notes": ["A learned potential took the relaxation's first steps, and DFT finished it. No distortion of lower symmetry was looked for, except any that an order of spins or orbitals brings, so the crystal may be unstable against one.", "The values with spin–orbit coupling rest on a further run, with no atom moved. All the others leave it out.", "The hull is built from a list of measured and predicted phases of these elements, in the same method. Most of those were relaxed by a learned potential and then loosely by DFT, which in a few left the potential's cell as it was.", "In our tests the cohesive energies of 22 transition metals missed by 0.4 eV per atom on average, and a compound carries its elements' errors in proportion.", "The states at the Fermi level are averaged over about 0.1 eV.", "A label such as Cu1 counts that element's sites, in the structure's order.", "The formation energy is relative to hcp Hf, ω-Ti (lower in r²SCAN than its usual form) and fcc Cu."], "structure": {"cell": {"a": 3.065, "c": 10.769}, "sites": [["Hf", "2g", 0, 0, 0.3327], ["Ti", "2h", 0.5, 0.5, 0.1493], ["Cu", "1a", 0, 0, 0], ["Cu", "1d", 0.5, 0.5, 0.5]], "relaxed_in": "r²SCAN", "before_relaxation": {"source": "a calculated one from the Open Quantum Materials Database", "space_group": "P4/mmm", "cell": {"a": 3.07, "c": 10.789}, "sites": [["Hf", "2g", 0, 0, 0.3323], ["Ti", "2h", 0.5, 0.5, 0.1503], ["Cu", "1a", 0, 0, 0], ["Cu", "1d", 0.5, 0.5, 0.5]]}}, "values": {"formation_energy_eV_per_atom": -0.111, "energy_above_hull_meV_per_atom": 24, "cohesive_energy_eV_per_atom": 5.09, "band_gap_eV": 0.0, "states_at_fermi_level_per_eV_per_atom": 0.49, "unenhanced_sommerfeld_coefficient_mJ_per_K2_per_mol_of_atoms": 1.16, "density_g_per_cm3": 9.51, "volume_Å3_per_atom": 16.87, "magnetic_order": "none", "formation_energy_with_spin_orbit_eV_per_atom": -0.115, "band_gap_with_spin_orbit_eV": 0.0, "states_at_fermi_level_with_spin_orbit_per_eV_per_atom": 0.43, "dimensions_of_bonding": 3, "is_polar": false, "nearest_neighbours_Å": {"Ti–Cu": 2.7, "Hf–Cu": 2.82}, "neighbours": {"Hf": "4 Cu at 2.82 Å, 4 Ti at 2.93 Å and 5 Hf (4 at 3.07 and 1 at 3.60 Å) [1 more Cu at 3.58 Å]", "Ti": "4 Cu at 2.70 Å, 4 Hf at 2.93 Å and 5 Ti (4 at 3.07 and 1 at 3.22 Å)", "Cu1": "8 Ti at 2.70 Å and 4 Cu at 3.07 Å [distorted cuboctahedron]", "Cu2": "8 Hf at 2.82 Å and 4 Cu at 3.07 Å [cuboctahedron]"}, "lowest_mixture_of_other_formulas": [{"formula": "Hf2Cu", "space_group": "I4/mmm", "share_of_atoms": 0.5, "formation_energy_eV_per_atom": -0.153, "structure_is_from": "the Materials Project"}, {"formula": "Ti2Cu", "space_group": "I4/mmm", "share_of_atoms": 0.5, "formation_energy_eV_per_atom": -0.117, "structure_is_from": "the Materials Project"}], "energy_above_that_mixture_meV_per_atom": 24}, "notes_on_the_results": {"notes": ["Another structure of this formula, one from OQMD in space group P4/nmm, lies 13 meV per atom below the crystal. That structure has a formation energy of −0.124 eV per atom and 16.8 Å³ per atom, and is listed with 6 atoms in its primitive cell. On its own mesh of k-points, that structure's gap is zero in r²SCAN.", "No lower state came from starting with parallel or opposed spins."]}, "run_times": {"relaxation_and_ground_state": ["The learned potential PET-MAD, first guess at the structure, which DFT may not use (6 atoms): 12 s on 4 vCPUs (AMD EPYC).", "r²SCAN single point, 13 runs: from 4 s (6 atoms, 324 k-points, light settings) to 32 s (12 atoms, 162 k-points, spin-polarised, light settings) on 4 vCPUs, summing to 3.3 min.", "r²SCAN relaxation (6 atoms, 392 k-points, 6 steps): 27 s on 4 vCPUs (Intel Xeon).", "r²SCAN single point with band energies (6 atoms, 486 k-points, bands at 207 k-points): 12 s on 4 vCPUs (AMD EPYC).", "r²SCAN single point with density of states (6 atoms, 200 k-points, 1,600-point k-mesh for the density of states): 32 s on 4 vCPUs (Intel Xeon).", "r²SCAN+SOC single point with density of states (6 atoms, 200 k-points, 1,600-point k-mesh for the density of states): 11 s on 16 vCPUs (AMD EPYC).", "Together these used 22 vCPU-minutes."]}}